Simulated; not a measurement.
{"formula": "C2H5Cu2N5O5S", "space_group": "P2_1/c", "property": "refractive index and optical absorption", "method": {"name": "r²SCAN+rVV10 by independent particles, moved to HSE06's gap, without excitons, local fields, phonons or spin–orbit coupling", "program": "dft", "known_error": "We have no test on magnets, and in our tests on 54 other crystals with direct gaps over 1.2 eV, it missed the refractive index measured below the gap by 3% on average."}, "notes": ["The onsets share the error of HSE06's gap. In our tests on nine magnetic oxides of copper, HSE06's gap was always wider than the measured one, by 1.4 eV on average.", "Coordinates of k are in the reciprocal axes of the conventional cell.", "The remaining notes are on the crystal's structure and ground state.", "r²SCAN binds monovalent Cu in oxides too weakly against divalent Cu and the metal, by about 0.1 eV for each Cu atom in our test against measurement. So it makes Cu₂O unstable against CuO and Cu, though the real one is stable.", "Without a U, the gap in r²SCAN+rVV10 of a compound with moments on an open d shell can be several times too narrow.", "r²SCAN+rVV10 can choose the wrong magnetic order, or give one to a crystal that really has none."], "caution": "Some of these results are doubtful; see the notes after them.", "values": {"refractive_index_at_long_wavelengths": 1.81, "electronic_permittivity": 3.27, "refractive_index_at_589_nm": 1.87, "refractive_index_at_589_nm_by_polarisation": {"at 54° from a": 1.69, "along b": 1.95, "at 20° from c": 1.95}, "birefringence_at_long_wavelengths": 0.221, "birefringence_at_589_nm": 0.261, "abbe_number": 15, "onset_of_direct_absorption_at_1_per_μm_eV": 3.27, "onset_above_band_gap_eV": 0.02, "onset_of_direct_absorption_at_10_per_μm_eV": 3.46, "direct_absorption_at_589_nm_per_μm": 0, "efficiency_of_an_ideal_solar_cell_0.5_μm_thick_by_direct_absorption_percent": 2.4}, "structure": {"cell": {"a": 8.03, "b": 12.109, "c": 9.255, "beta": 123.43}, "sites": [["Cu", "4e", 0.0679, 0.1069, 0.0952], ["Cu", "4e", 0.1767, 0.0361, 0.7889], ["C", "4e", 0.0621, 0.6682, 0.0554], ["C", "4e", 0.1517, 0.2391, 0.404], ["O", "4e", 0.0037, 0.5411, 0.6308], ["O", "4e", 0.3274, 0.055, 0.6838], ["O", "4e", 0.359, 0.5885, 0.5398], ["O", "4e", 0.3844, 0.6153, 0.8121], ["O", "4e", 0.3964, 0.0703, 0.2162], ["N", "4e", 0.0585, 0.6049, 0.1709], ["N", "4e", 0.0699, 0.2474, 0.9967], ["N", "4e", 0.0793, 0.1526, 0.3018], ["N", "4e", 0.1708, 0.6507, 0.9857], ["N", "4e", 0.2895, 0.1872, 0.9123], ["H", "4e", 0.1324, 0.5751, 0.7201], ["H", "4e", 0.216, 0.721, 0.9574], ["H", "4e", 0.2822, 0.5947, 0.0499], ["H", "4e", 0.3702, 0.2216, 0.8695], ["H", "4e", 0.3838, 0.1588, 0.0369], ["S", "4e", 0.4479, 0.5482, 0.7189]], "relaxed_in": "r²SCAN+rVV10", "starting_structure": "a measured one from the Crystallography Open Database"}, "ground_state": {"method": "r²SCAN+rVV10", "program": "dft", "energy_above_hull_meV_per_atom": 139, "magnetic_order": "antiferromagnetic"}, "notes_on_the_results": {"notes": ["Every transition is moved up by 1.86 eV, which makes the least direct gap 3.27 eV, as in HSE06. That is also its band gap, to within 0.02 eV.", "The transition across r²SCAN+rVV10's least direct gap, at a point near k = (0.21, 0, 0.16), is weak: its Kane energy 2|p|²/m is 0.01 eV, as a mean over polarisations. No transition at that point up to 3.0 eV higher has a mean Kane energy of 1 eV.", "The polarisations' onsets lie close together: their spread, from where one reaches 1 per μm to where all do, is 0.05 eV.", "Up to 10 eV, the mean ε₂, smoothed by 0.1 eV, has peaks of 2.1 at 3.7 eV, 0.84 at 4.7 eV, 2.5 at 7.5 eV and 1.6 at 8.8 eV.", "The shift exceeds the gap that it corrects, so the strength of the absorption near the edge is uncertain. Where that absorption is strong, the index is uncertain too, even at long wavelengths. In a magnet one shift for all transitions is crude, and those within an ion's own shell, which colour many such crystals, are missing. Local fields, which are strong in a molecule or a molecular ion, would lower the index most along its bonds, and can halve the birefringence, though they hardly changed a carbonate's."]}, "run_times": {"this_property": ["HSE06 single point with band energies (80 atoms, 12 k-points, bands at 8 k-points, spin-polarised): 5.1 min on 32 vCPUs (Intel Xeon).", "r²SCAN+rVV10 single point with independent-particle optics (80 atoms, 48 k-points, 24-point k-mesh for the optics, 410 bands, k·p interpolation between the k-points, spin-polarised): 3.0 min on 16 vCPUs (AMD EPYC).", "r²SCAN+rVV10 single point with independent-particle optics (80 atoms, 48 k-points, 1 k-point for the optics, 95 empty bands, spin-polarised): 9.3 min on 16 vCPUs (Intel Xeon).", "Together these used 6.0 vCPU-hours."]}}